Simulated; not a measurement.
{"formula": "PbZrO3", "space_group": "Pbam", "property": "a dopant's or impurity's charge states, levels and formation energy", "of": {"defect": "Se on O's site", "site": ["O", "4f", 0, 0.5, 0.2687]}, "series": ["Guests on O's site in PbZrO3 (Pbam)", "Se on O's site in different crystals"], "results": {"r²SCAN": {"method": {"name": "r²SCAN supercell at one k-point, searched from several starting structures in PBEsol, corrected for its size, and set against HSE06's band edges, with the energies of the states that are stable or nearly so from a larger supercell of 160 atoms", "program": "VASP 6.6.1 for the supercells and the alignment of the band edges, and our DFT code for the host's permittivities, gap in HSE06 and competing phases, with our own scripts for the search, the relaxations and the size correction", "known_error": "As it's run here, against 16 measured levels of s and p elements on a site (12 in Si or Ge), this method was 0.09 eV off on average, or 7% of the gap (34% at worst), where guessing mid-gap is 31% off. That passed our mark. It gave no value for 2 more. The tests of the method as it's run here weren't blind: the calculation, and our rules for which values count, were refined after results on those cases had been seen, though nothing was fitted to them. Formation energies were checked only for 8 interstitial 3d metals in Si, and were 0.43 eV (16%) from measured ones on average, and mostly too low.", "formation_energies": "They are VASP's, all lowered by 0.12 eV, which is our DFT code's difference from it on single points at a charge of 0, each with its own elements. That is because VASP's PAW files here are lighter. At a charge of +6 the shifted energy still lies about 0.13 eV above our DFT code's."}, "values": {"host_band_gap_in_HSE06_eV": 3.85, "stable_charges": [6, 0, -2, -4], "further_charges_may_be_stable": true, "transition_levels": [{"charges": "+6/0", "above_valence_band_eV": 1.11, "below_conduction_band_eV": 2.75}, {"charges": "0/-2", "above_valence_band_eV": 3.64, "below_conduction_band_eV": 0.22}, {"charges": "-2/-4", "above_valence_band_eV": 3.64, "below_conduction_band_eV": 0.22}], "formation_energy_with_fermi_level_at_valence_band_top_eV": {"+6": -3.67, "+5": -2.28, "+4": -0.96, "+3": 0.32, "+2": 0.95, "0": 2.98, "-1": 7.0, "-2": 10.26, "-3": 13.97, "-4": 17.54}, "formation_energy_with_fermi_level_in_mid_gap_eV": 2.98, "growth_for_these_energies": {"favours_the_defect": "most", "chemical_potentials_from_elements_at_0_K_eV": {"Se": -0.32, "O": -1.47}, "in_equilibrium_with": ["the phases into which the crystal would decompose, in its place", "solid PbSe from the Materials Project", "solid PbO from the Materials Project"]}, "capture_of_a_carrier": {"charge_before": 6, "captures": "electron", "zero_phonon_line_eV": 2.47, "relaxation_energy_eV": 0.84, "huang_rhys_factor": null, "classical_barrier_to_nonradiative_capture_eV": 0.8, "emission_peak_if_radiative_eV": 1.63}}, "bader_charges": {"method": "Bader's partition of r²SCAN's density in our DFT code, on VASP's structures and spins, in units of e. They are usually much smaller than formal charges.", "by_the_cell's_charge": {"+6": {"guest": 1.37, "atom_that_it_replaces": -1.35, "nearest_neighbours": [{"element": "O", "count": 3, "in_the_perfect_crystal": -1.35}]}, "0": {"guest": -1.09, "atom_that_it_replaces": -1.35, "nearest_neighbours": [{"element": "Pb", "count": 2, "mean_charge": 1.33, "in_the_perfect_crystal": 1.38}, {"element": "Zr", "count": 2, "mean_charge": 2.57, "in_the_perfect_crystal": 2.67}]}, "−2": {"guest": -1.07, "atom_that_it_replaces": -1.35, "nearest_neighbours": [{"element": "Pb", "count": 3, "mean_charge": 1.32, "in_the_perfect_crystal": 1.38}, {"element": "Zr", "count": 2, "mean_charge": 2.47, "in_the_perfect_crystal": 2.67}, {"element": "O", "count": 2, "mean_charge": -1.34, "in_the_perfect_crystal": -1.35}]}, "−4": {"guest": -1.07, "atom_that_it_replaces": -1.35, "nearest_neighbours": [{"element": "Pb", "count": 4, "mean_charge": 1.3, "in_the_perfect_crystal": 1.38}, {"element": "Zr", "count": 2, "mean_charge": 2.39, "in_the_perfect_crystal": 2.67}, {"element": "O", "count": 6, "mean_charge": -1.35, "in_the_perfect_crystal": -1.35}]}}}, "second_code": {"method": "Our DFT code repeated the stable states in r²SCAN as single points on VASP's structures and spins, with its own PAW files and its own energies of the elements. It then searched each for a lower electronic state, with the spin free and the atoms held. The structures, the band edges, any change in a larger supercell and any hydrogen-like estimate are taken from the first calculation, so those aren't checked.", "levels_above_valence_band": {"(+6/0)": {"VASP_eV": 1.11, "dft_eV": 1.13, "difference_as_percent_of_the_gap": 0.6}, "(0/−2)": {"VASP_eV": 3.64, "dft_eV": 3.65, "difference_as_percent_of_the_gap": 0.3}, "(−2/−4)": {"VASP_eV": 3.64, "dft_eV": 3.61, "difference_as_percent_of_the_gap": -0.8}}, "formation_energy_from_the_elements_in_mid_gap": {"VASP_eV": 4.25, "dft_eV": 4.13, "difference_as_percent": -2.7}, "search_by_charge": {"+6": "It found no state more than 0.05 eV lower.", "0": "It found no state more than 0.05 eV lower.", "−2": "It found no state more than 0.05 eV lower.", "−4": "It found no state more than 0.05 eV lower."}}, "g0w0": {"method": "Our DFT code ran G₀W₀ from r²SCAN, without spin–orbit coupling, on the host's own cell, with a k-mesh of 3×2×2, and on the defect's closed shells, with the supercell's 80 sites and one k-point. A closed shell's quasiparticle gives the level with the atoms held, and our own code corrects that for the cell's size, taking its charge as a point. VASP's energy of the relaxation that follows is added where an electron leaves, and subtracted where one arrives. A level that takes several electrons at once is the mean of its steps. These levels weren't converged in the cell's size or checked against measurements, and a d or f level can depend strongly on the functional from which G₀W₀ starts.", "host's_gap_eV": 4.21, "levels": {"(+6/0)": {"r²SCAN's_level_as_percent_of_HSE06's_gap": 29, "G₀W₀'s_level_above_its_valence_band_eV": 1.12, "as_percent_of_its_gap": 27, "steps": [{"from_charge": 6, "to_charge": 5, "G₀W₀'s_level_with_the_atoms_held_eV": 2.06, "r²SCAN's_relaxation_energy_eV": 0.84, "change_in_a_larger_supercell_eV": 0.18}, {"from_charge": 4, "to_charge": 5, "G₀W₀'s_level_with_the_atoms_held_eV": 0.17, "r²SCAN's_relaxation_energy_eV": 1.01, "change_in_a_larger_supercell_eV": 0.16}, {"from_charge": 4, "to_charge": 3, "G₀W₀'s_level_with_the_atoms_held_eV": 1.98, "r²SCAN's_relaxation_energy_eV": 0.6, "change_in_a_larger_supercell_eV": -0.06}, {"from_charge": 2, "to_charge": 3, "G₀W₀'s_level_with_the_atoms_held_eV": 0.1, "change_in_a_larger_supercell_eV": -0.07}, {"from_charge": 2, "to_charge": 1, "G₀W₀'s_level_with_the_atoms_held_eV": 2.35, "r²SCAN's_relaxation_energy_eV": 0.94, "change_in_a_larger_supercell_eV": -0.12}, {"from_charge": 0, "to_charge": 1, "G₀W₀'s_level_with_the_atoms_held_eV": 0.35, "r²SCAN's_relaxation_energy_eV": 0.57, "change_in_a_larger_supercell_eV": -0.09}]}}}}, "HSE06": {"method": {"name": "HSE06 supercell at one k-point, with the atoms relaxed from where r²SCAN left them after a search in PBEsol, and corrected for its size, with r²SCAN's changes of energy in a larger supercell of 160 atoms", "program": "Our DFT code, after the semilocal runs in VASP 6.6.1, with our own scripts for the search, the relaxations and the size correction", "known_error": "As it's run here, against 18 measured levels of s and p elements on a site (13 in Si or Ge), this method was 0.08 eV off on average, or 9% of the gap (36% at worst), and mostly too high, where guessing mid-gap is 32% off. That passed our mark. The tests of the method as it's run here weren't blind: the calculation, and our rules for which values count, were refined after results on those cases had been seen, though nothing was fitted to them."}, "values": {"host_band_gap_eV": 3.93, "stable_charges": [6, 0, -4], "further_charges_may_be_stable": true, "transition_levels": [{"charges": "+6/0", "above_valence_band_eV": 1.17, "below_conduction_band_eV": 2.76}, {"charges": "0/-4", "above_valence_band_eV": 3.64, "below_conduction_band_eV": 0.29}]}}, "DD-RSH-CAM": {"method": {"name": "DD-RSH-CAM supercell at one k-point, with the atoms relaxed from where r²SCAN left them after a search in PBEsol, and corrected for its size, with r²SCAN's changes of energy in a larger supercell of 160 atoms", "program": "Our DFT code, after the semilocal runs in VASP 6.6.1, with our own scripts for the search, the relaxations and the size correction", "known_error": "As it's run here, against 16 measured levels of s and p elements on a site (13 in Si or Ge), this method was 0.10 eV off on average, or 10% of the gap (42% at worst), and mostly too high, where guessing mid-gap is 31% off. That passed our mark. It gave no value for 2 more. The tests of the method as it's run here weren't blind: the calculation, and our rules for which values count, were refined after results on those cases had been seen, though nothing was fitted to them."}, "values": {"stable_charges": null, "transition_levels": null}}}, "formation_energy_from_the_elements_in_mid_gap": {"about": "The guest comes from its element at 0 K, and any atom that it replaces returns to its own, so no compound limits their chemical potentials. The Fermi level is in the middle of HSE06's gap, and each method has its own lowest charge there. The elements have r²SCAN's structures and magnetic orders in each method, but for weak moments and moves worth under 0.05 eV, and any change that r²SCAN found in a larger supercell is added in each. Unless it's noted otherwise, the r²SCAN and rev-vdW-DF2 values are VASP's, shifted by our DFT code's difference from it on single points in r²SCAN. The HSE06 value comes from the same code and supercells as its levels, with no dispersion forces. The rev-vdW-DF2 value comes from single points in VASP on r²SCAN's structures and spins, at each charge within 0.5 eV of the lowest in r²SCAN. HSE06's and rev-vdW-DF2's formation energies haven't been checked against measurements.", "r²SCAN": {"program": "VASP, shifted towards our DFT code", "charge": 0, "energy_eV": 4.13}, "HSE06": {"program": "our DFT code", "charge": 0, "energy_eV": 3.92, "by_charge_with_fermi_level_at_valence_band_top_eV": {"+6": -3.08, "0": 3.92, "−4": 18.47}}, "rev-vdW-DF2": {"program": "VASP, shifted towards our DFT code", "charge": 0, "energy_eV": 4.15}, "agreement": {"on_the_sign": "they agree", "spread_eV": 0.23, "spread_as_percent_of_the_mean_size": 6}}, "explaining_quantities": {"about": "These are for the first supercell, and the charges that came out stable, except those whose energy is only an estimate. Each functional relaxes from the last one's structure, and stops once it's predicted to gain under 8 meV more (16 in r²SCAN, after its first step), so distances may be a few hundredths of an Å off its own minimum, or still the last one's. One k-point can split bonds that should be equal, by as much as 6% for a soft centre in a narrow gap, and so a splitting of that size doesn't show a real distortion. A guest's move off its site may be false too. Orbitals are Kohn–Sham ones at the supercell's one k-point, which misses the band edges, and count from that functional's own valence-band top with no correction for the cell's charge, so they aren't transition levels. The nearest atoms needn't all be bonded.", "host_band_edges_on_r²SCAN's_structure_with_the_mean_potentials_aligned": {"r²SCAN": {"valence_band_top_eV": 0.0, "conduction_band_bottom_eV": 3.27}, "HSE06": {"valence_band_top_eV": -0.44, "conduction_band_bottom_eV": 3.41}}, "host_static_permittivity_in_r²SCAN_principal_values": [45.6, 101.4, 156.6], "r²SCAN": {"moments_and_shares": "within VASP's atomic spheres", "nearest_atoms_of_the_replaced_atom_Å": {"Zr": [2.05, 2.05]}, "by_charge": {"+6": {"nearest_atoms_Å": {"O": [1.86, 1.98]}, "guest_off_its_site_Å": 1.97, "largest_move_of_a_host_atom_Å": 0.67, "the_cell's_moment_μB": 0, "highest_filled_orbital": {"eV": -0.18, "percent_on_the_guest": 3}, "lowest_empty_orbital": {"eV": 1.38, "percent_on_the_guest": 25}}, "0": {"nearest_atoms_Å": {"Zr": [2.52, 2.52], "Pb": [2.96, 2.96], "O": [3.1, 3.11]}, "guest_off_its_site_Å": 0.06, "largest_move_of_a_host_atom_Å": 0.48, "the_cell's_moment_μB": 0, "highest_filled_orbital": {"eV": 0.31, "percent_on_the_guest": 30}, "lowest_empty_orbital": {"eV": 3.83, "percent_on_the_guest": 0}}, "-2": {"nearest_atoms_Å": {"Zr": [2.56, 2.6], "Pb": [2.96, 2.97, 3.02, 3.15], "O": [3.01, 3.02, 3.16, 3.16, 3.17]}, "guest_off_its_site_Å": 0.08, "largest_move_of_a_host_atom_Å": 1.22, "the_cell's_moment_μB": 0, "highest_filled_orbital": {"eV": 2.06, "percent_on_the_guest": 1}, "lowest_empty_orbital": {"eV": 3.44, "percent_on_the_guest": 0}}, "-4": {"nearest_atoms_Å": {"Zr": [2.58, 2.67], "Pb": [2.97, 2.99, 3.03, 3.03], "O": [2.99, 3.06, 3.06, 3.1, 3.13, 3.14]}, "guest_off_its_site_Å": 0.18, "largest_move_of_a_host_atom_Å": 0.88, "the_cell's_moment_μB": 0, "highest_filled_orbital": {"eV": 2.79, "percent_on_the_guest": 0}, "lowest_empty_orbital": {"eV": 3.68, "percent_on_the_guest": 1}}}}, "HSE06": {"moments_and_shares": "Hirshfeld's and Voronoi's, in our DFT code", "nearest_atoms_of_the_replaced_atom_Å": {"Zr": [2.03, 2.03]}, "by_charge": {"+6": {"nearest_atoms_Å": {"O": [1.83, 2.01]}, "guest_off_its_site_Å": 1.98, "largest_move_of_a_host_atom_Å": 0.72, "the_cell's_moment_μB": 0, "highest_filled_orbital": {"eV": -0.25, "percent_on_the_guest": 6}, "lowest_empty_orbital": {"eV": 2.24}}, "0": {"nearest_atoms_Å": {"Zr": [2.52, 2.53], "Pb": [2.95, 2.96], "O": [3.11, 3.11]}, "guest_off_its_site_Å": 0.05, "largest_move_of_a_host_atom_Å": 0.49, "the_cell's_moment_μB": 0, "highest_filled_orbital": {"eV": 0.37, "percent_on_the_guest": 37}, "lowest_empty_orbital": {"eV": 4.49, "percent_on_the_guest": 1}}, "-4": {"nearest_atoms_Å": {"Zr": [2.59, 2.66], "Pb": [2.98, 2.99, 2.99, 3.05], "O": [3.01, 3.03, 3.05, 3.11, 3.12, 3.13]}, "guest_off_its_site_Å": 0.22, "largest_move_of_a_host_atom_Å": 0.89, "the_cell's_moment_μB": 0, "highest_filled_orbital": {"eV": 3.0, "percent_on_the_guest": 0}, "lowest_empty_orbital": {"eV": 4.33, "percent_on_the_guest": 1}}}}}, "structure": {"host": {"relaxed_in": "r²SCAN", "relaxed_by": "our DFT code", "cell": {"a": 5.916, "b": 11.826, "c": 8.22}, "sites": [["Pb", "4g", 0.2027, 0.1301, 0], ["Pb", "4h", 0.1936, 0.1242, 0.5], ["Zr", "8i", 0.2397, 0.3762, 0.2504], ["O", "4e", 0, 0, 0.2963], ["O", "4f", 0, 0.5, 0.2687], ["O", "4g", 0.1987, 0.9032, 0], ["O", "4h", 0.2235, 0.8446, 0.5], ["O", "8i", 0.0328, 0.2382, 0.2205]], "starting_structure": "a measured one from the Crystallography Open Database"}, "defect_in_r²SCAN": {"supercell_vectors_Å": [[-5.916, 0.0, 8.22], [5.916, 0.0, 8.22], [0.0, 11.826, 0.0]], "the_16_nearest_atoms_from_the_guest_by_charge_Å": {"+6": [["O", -1.24, -1.2, -0.22], ["O", 1.26, -1.36, -0.1], ["O", -1.49, 1.31, 0.02], ["Pb", -0.56, -0.18, 2.6], ["Pb", -0.47, 0.24, -2.73], ["Zr", 3.09, -0.15, -0.16], ["Zr", -0.16, -3.16, -0.03], ["Zr", -0.28, 3.19, -0.18], ["Zr", -3.22, 0.02, -0.08], ["O", -0.29, -2.63, 2.0], ["O", -0.18, 2.59, -2.14], ["O", 2.65, 0.3, -2.1], ["O", 2.95, -0.11, 1.89], ["O", -2.91, -0.38, 1.99], ["O", -0.31, 3.08, 1.9], ["O", -3.06, 0.03, -2.17]], "0": [["Zr", -1.78, 1.77, -0.21], ["Zr", 1.79, -1.77, -0.21], ["Pb", -1.82, -1.48, 1.8], ["Pb", 1.82, 1.49, 1.8], ["O", -3.09, 0.1, 0.26], ["O", 3.09, -0.09, 0.26], ["Pb", -1.71, -1.43, -2.25], ["O", -1.91, 1.16, -2.25], ["O", 1.92, -1.15, -2.25], ["Pb", 1.72, 1.44, -2.25], ["O", 1.81, -1.99, 1.86], ["O", -1.8, 2.0, 1.86], ["O", 0.38, -3.23, -0.4], ["O", -0.36, 3.23, -0.41], ["O", 0.01, 0.01, 3.74], ["O", -2.65, -2.7, -0.35]], "-2": [["Zr", -1.75, 1.86, -0.16], ["Zr", 1.88, -1.78, -0.19], ["Pb", 1.78, 1.47, 1.85], ["Pb", -1.64, -1.41, 2.04], ["O", 3.0, 0.08, 0.28], ["Pb", -1.49, -1.46, -2.18], ["O", 0.09, -2.94, -0.7], ["Pb", 1.7, 1.45, -2.22], ["O", -3.14, 0.25, 0.26], ["O", -1.86, 1.3, -2.21], ["O", 1.67, -1.93, 1.89], ["O", 1.99, -1.21, -2.2], ["O", -1.78, 2.08, 1.91], ["O", -0.33, 3.32, -0.34], ["O", -0.01, 0.05, 3.6], ["O", -2.72, -2.69, -0.34]], "-4": [["Zr", 1.74, -1.9, -0.07], ["Zr", -2.04, 1.72, 0.02], ["Pb", 1.78, 1.34, 1.97], ["Pb", 1.69, 1.27, -2.12], ["O", -1.37, 1.71, 2.03], ["Pb", -1.66, -1.44, -2.08], ["Pb", -1.81, -1.59, 1.84], ["O", -1.94, 0.95, -2.17], ["O", -3.05, -0.16, 0.26], ["O", 3.06, -0.25, 0.44], ["O", -0.36, 3.1, -0.25], ["O", 1.91, -1.31, -2.12], ["O", 0.31, -3.31, -0.28], ["O", 1.73, -2.11, 1.98], ["O", 2.64, 2.54, -0.23], ["O", 0.05, -0.13, 3.93]]}}}, "notes": {"on all the methods": ["The perfect crystal gains by a distortion that a defect or a carrier set off in another calculation, so it is probably unstable at 0 K. These numbers count from the undistorted form, and a state whose cell has taken up that distortion comes out too low.", "Charges from +6 to −4 were calculated, in a supercell of 80 atoms whose images lie 10.1 Å apart. There, at one mean-value k-point, away from Γ, VASP relaxed 327 defect structures with PBEsol, and then, with r²SCAN, the best at each charge that the defect held. A relaxation stops, often at its first step in the second functional, once it is predicted to gain under 4 meV more in the first or 8 meV in the second (16 after its first step), and that gain is counted. One that runs out of steps may have up to 50 meV left. The size correction (after Kumagai and Oba) uses a static permittivity of 46 to 157 by axis. Of the structures in PBEsol, 124 began from random distortions on the reported site, at charges of +6, +5, +4, +3, +2, +1, 0, −1, −2, −3 and −4, and 13 of these came to no usable end. Where PBEsol left other forms near the best there, the lowest few were relaxed in r²SCAN too. Last, twelve in PBEsol began from the best structure of a nearby charge. That stage, with its finds carried to nearby charges, lowered the first supercell's own state by 0.16 eV at +6, 0.12 eV at +5 and 0.44 eV at −2. Since the first supercell's size can decide between close structures, eight more of them, at charges of +6, +5, +4, −3 and −4, were relaxed in r²SCAN in a larger one too. So was one that came of relaxing a winner's structure at a nearby charge in the first supercell, at a charge of +4. For the charge +6 such a structure lies 0.29 eV (8% of HSE06's gap) below the earlier choice there, and 0.14 eV above it in the first supercell. It takes that one's place in both cells. For the charge +5 such a structure lies 0.23 eV (6% of HSE06's gap) below the earlier choice there, and 0.12 eV above it in the first supercell. It takes that one's place in both cells. A structure that was replaced didn't go on to the hybrids, in which it could be the lower. Each of three sites of O had its own search through the charges. The numbers here are for the site O2, on which the defect costs least in r²SCAN, to within 0.1 eV, in mid-gap. Of the five sites that O has, only three were calculated.", "An electron that might trap itself beside it wasn't sought.", "An element's sites are numbered in the order in which the structure lists them.", "Every value leaves out spin–orbit coupling, which in r²SCAN narrows the host's gap by 0.29 eV (9%).", "The host was relaxed with its symmetry kept. On a coarser k-mesh that both codes took, VASP's gap with the supercell's PAW files differs from our DFT code's in HSE06 by +0.016 eV (+0.4%), and in DD-RSH-CAM by +0.048 eV (+1.1%). The conduction-band bottom is set by our DFT code's gap, so depths below it from VASP's cells would change by as much against VASP's own.", "DD-RSH-CAM's share of exact exchange comes from the electronic permittivity in r²SCAN, and wasn't made self-consistent. Fitted to the screening in the random-phase approximation on r²SCAN's bands, its inverse range is 1.36 Å⁻¹.", "The search can still miss a lower structure. In 91 settled defects of a random sample, twelve further random starting structures at each charge that they held lowered the least energy at some Fermi level by over 0.1 eV in 11, in r²SCAN's first supercell. The median of those falls was 0.4 eV (17% of the gap), and the largest 1.9 eV. Counting unstable charges too, 27 of 424 states fell by over 0.1 eV. This record's values include no such further random structures.", "At a charge of +6, +5 and −2, the stage with random starts replaced the search's earlier state, for a gain of under 0.5 eV. That earlier state may not have gone on to any larger supercell or hybrid, where it could be the lower. ", "To scale any error here, 0.1 eV is 2.6% of this crystal's gap in HSE06. The tests and other runs of ours that the methods' notes cite mostly used earlier builds of the programs."], "on r²SCAN": ["Aligned by the mean electrostatic potential, HSE06's valence-band top lies 0.45 eV below r²SCAN's, and its conduction-band bottom 0.14 eV above r²SCAN's, whose gap is 3.27 eV with the supercell's settings. Unless it is said below, a deep level stays put while those edges move, so its depth changes by that edge's shift.", "With r²SCAN, VASP also relaxed the states that are stable or nearly so in a larger supercell, of 160 atoms whose images lie 14.4 Å apart, and corrected them likewise. That changed their energies by −0.07 eV at +6, +0.11 eV at +5, +0.27 eV at +4, +0.21 eV at +3, +0.13 eV at +2, +0.01 eV at +1, −0.05 eV at +1 with the hole trapped, +0.02 eV at +1 with the hole trapped in another way, −0.08 eV at 0, +0.09 eV at −2, +0.10 eV at −3 and +0.10 eV at −4. One more state was run in that cell, but at a charge of −1, a carrier that was held in the first cell didn't stay localised there by our test, which can be too strict, so its energy is less sure. The results include those changes, while the structures and the relaxation that follows a capture are the first cell's. Any other charge takes the change of the nearest one that was repeated without a trapped carrier, or of that one's earlier structure where the larger cell chose another. Counting from the valence-band top, and with the structures that the larger cell chose, the first cell alone gave (+6/+2) at 1.10 eV; (+2/0) at 1.12 eV; (0/−2) at 3.56 eV; (−2/−4) at 3.63 eV.", "The level (+6/0) takes more than one electron at once (negative U), and there the charge +5 lies 0.28 eV higher, +4 lies 0.49 eV higher, +3 lies 0.66 eV higher, +2 lies 0.18 eV higher and +1 lies 0.23 eV higher with its hole self-trapped (and its self-interaction taken out). The level (0/−2) takes more than one electron at once (negative U), and there the charge −1 lies 0.38 eV higher. The level (−2/−4) takes more than one electron at once, but there the charge −3 lies 0.07 eV higher, so near that a negative U isn't shown.", "At a charge of 0, it has 2 Zr at 2.52 Å and 2 Pb at 2.96 Å, where O had 2 Zr at 2.04 Å and 2 Pb at 3.01 Å. At a charge of −2, it has 2 Zr at 2.56 to 2.60 Å, 3 Pb at 2.96 to 3.02 Å and 2 O at 3.02 Å, where O had 2 Zr at 2.04 Å, 2 O at 2.97 to 3.13 Å and 3 Pb at 3.01 to 3.22 Å, and one O atom has moved 1.2 Å off its site. At a charge of −4, it has 2 Zr at 2.58 to 2.67 Å, 4 Pb at 2.97 to 3.03 Å and 6 O at 2.99 to 3.14 Å, where O had 2 Zr at 2.04 Å, 6 O at 2.97 to 3.13 Å and 3 Pb at 3.01 to 3.22 Å, and one O atom has moved 0.9 Å off its site.", "At a charge of +2 it or the atoms near it can rearrange, but the best such structure that was found misses being stable by 0.18 eV where it comes nearest: it has 2 Pb at 2.60 to 3.08 Å, 2 Zr at 2.68 to 2.71 Å and 3 O at 3.02 to 3.14 Å, where O had 2 Zr at 2.04 Å, 3 O at 2.97 to 3.11 Å and 1 Pb at 3.01 Å, and lies 1.0 Å off the site.", "These energies put the crystal 34 meV per atom above its competing phases of other formulas, so it is taken as level with them, which narrows the chemical potentials' range or fixes them.", "At a charge of +6 the defect can capture an electron from the conduction-band bottom, which frees 2.47 eV. The atoms then move, by 13.0 amu^½ Å in mass-weighted distance, and give 0.84 eV to phonons, so the emission peaks at 1.63 eV. Of that relaxation, 0.19 eV is the correction for the cell's size, mostly for the ions' polarisation beyond it. The motion and its forces are only those within the cell. By the forces that set off that motion, the phonons' mean energy is 44 meV. That makes the band 0.45 eV wide at half its height in the cold, and 0.54 eV at 300 K. The two states' parabolas cross 0.80 eV up, which is the classical barrier to capture without light. Any error in HSE06's gap passes into these energies. This capture is at the level (+6/+5), 1.38 eV above the valence-band top and 2.47 eV below the conduction-band bottom. That isn't among the levels above, since the state at a charge of +5 misses being stable by 0.28 eV where it comes nearest. In that state, with one unpaired electron and 31% of the atoms' spin on one Se, it has 3 O at 1.75 to 2.09 Å, where O had 2 Zr at 2.04 Å (of which 2 Zr are now 3.09 to 3.20 Å away), and lies 2.0 Å off the site, and 3 Pb atoms have moved 0.6 to 0.8 Å off their sites. Stiff modes rule the phonons' mean energy, and far softer ones the atoms' motion, so that Huang–Rhys factor can't be trusted. In our tests of an earlier version of this method in GaN, emission peaks were 0.15 to 0.9 eV too low, or 4 to 26% of its gap.", "At a charge of +6, +5 and −4 at least one starting structure didn't settle, or moved atoms too far out for this cell, and is left out. That near the conduction-band bottom, and at so high a charge, (0/−2) and (−2/−4) may not lie in the gap at all, given the error of the correction for the cell's size. At a charge of +6 the correction for the cell's size is 1.2 eV. It takes the charge as a point, and hasn't been tested here at so high a charge, so what rests on that state is less sure than usual.", "The levels on the other sites are only for information, and are from r²SCAN's energies in the first supercell, counted from HSE06's valence-band top. On O3 it costs 0.59 eV more in mid-gap, and has (+4/+2) at 1.10 eV; (+2/0) at 1.35 eV; (0/−4) at 3.60 eV, though that isn't settled. On O3 the levels aren't settled, since at a charge of −4 a rearrangement reached the far half of the cell. Started from the same rearrangement, the perfect supercell gains nothing that matters in PBEsol, so the rearrangement is the defect's own, and reaches too far for this cell. So a lower state on another site may have been missed.", "With the Fermi level at the valence-band top, the formation energy is 2.10 eV at a charge of +1. By these runs that charge is never stable.", "O₂ is taken as no richer than at 1000 K and 1 bar, and all else is at 0 K. With the Fermi level less than 0.61 eV above the valence-band top its energy is below zero, so it would form until it had pushed the Fermi level back.", "In such a compound of Pb, HSE06's gap may be too wide as well as too narrow, and the levels' depths err with it. The edges' error also passes into the formation energies of charged states, and of those with a shallow or localised carrier.", "The chemical potentials rest on energies at 0 K in r²SCAN, by our DFT code, of the elements, the host and any competing phases, each relaxed within its symmetry and searched for lower magnetic states in small cells. Those phases were picked from lists of known and predicted crystals by earlier calculations and learned potentials' estimates, so one may have been missed. Unmeasured cells that seem to be only the host with a little of the guest weren't counted.", "The formation energy depends only on the difference between the two chemical potentials, and other pairs may give the same.", "Between the charges 0 and −2 this Se's Bader charge changes by only 0.02 e, so the carriers that make that difference probably lie mostly on the host's atoms.", "Between the charges −2 and −4 this Se's Bader charge changes by only 0.01 e, so the carriers that make that difference probably lie mostly on the host's atoms.", "No charge more positive than +6 was calculated, though it may reach one, so a level may be missing, and the formation energy too high.", "At a charge of +6 it has moved so far that it is really an interstitial beside a vacancy.", "Only the nearest neighbours are listed, so longer bonds may be left out."], "on HSE06": ["Our DFT code then relaxed the perfect cell and twelve of the defect's structures in HSE06, on the same lattice. The perfect cell's atoms moved by up to 0.05 Å, which gained 0.08 eV, and the defect's structures were given the same moves beforehand. The valence-band top and the gap of 3.92 eV are HSE06's by our DFT code for the crystal's own cell, whose atoms were relaxed likewise, but on a k-mesh and with its symmetry kept. That widened the gap by 0.07 eV.", "At each structure's end our DFT code searched for a lower electronic state, with the net spin free. The atoms were held in that search, so it can miss a state that is lower only once they have moved. For the states that count it found none more than 0.03 eV lower.", "With r²SCAN, VASP also relaxed the states that are stable or nearly so in a larger supercell, of 160 atoms whose images lie 14.4 Å apart, and corrected them likewise. That changed their energies by −0.07 eV at +6, +0.11 eV at +5, +0.27 eV at +4, +0.21 eV at +3, +0.13 eV at +2, +0.02 eV at +1, −0.08 eV at 0, +0.09 eV at −2, +0.10 eV at −3 and +0.10 eV at −4. One more state was run in that cell, but at a charge of −1, a carrier that was held in the first cell didn't stay localised there by our test, which can be too strict, so its energy is less sure. HSE06 wasn't run in that cell, and its energies at those charges are given the same changes. Any other charge takes the change of the nearest one that was repeated without a trapped carrier, or of that one's earlier structure where the larger cell chose another. Where its own hole is spread and not trapped, that state takes the change of the one without it.", "As the Fermi level rises through the gap, the defect's charge goes from +6 to 0, then −4. (+6/0) lies 1.17 eV above the valence-band top and 2.76 eV below the conduction-band bottom. It takes more than one electron at once (negative U), and there the charge +5 lies 0.20 eV higher, +4 lies 0.72 eV higher, +3 lies 0.80 eV higher, +2 lies 0.30 eV higher and +1 lies 0.39 eV higher. (0/−4) lies 3.64 eV above the valence-band top and 0.29 eV below the conduction-band bottom. It takes more than one electron at once (negative U), and there the charge −1 lies 0.48 eV higher, −2 lies 0.13 eV higher and −3 lies 0.13 eV higher.", "Counting from the valence-band top, the study from r²SCAN's energies, in HSE06's gap of 3.85 eV on r²SCAN's structure, has (+6/0) at 1.11 eV; (0/−2) at 3.64 eV; (−2/−4) at 3.64 eV.", "At a charge of 0, it has 2 Zr at 2.52 Å and 2 Pb at 2.96 Å, where O had 2 Zr at 2.03 Å and 2 Pb at 3.05 Å. At a charge of −4, it has 2 Zr at 2.59 to 2.66 Å, 4 Pb at 2.98 to 3.05 Å and 6 O at 3.01 to 3.13 Å, where O had 2 Zr at 2.03 Å, 6 O at 2.97 to 3.12 Å and 2 Pb at 3.05 Å, and one O atom has moved 0.9 Å off its site.", "At a charge of −2 it can rearrange, but the best such structure that was found misses being stable by 0.13 eV where it comes nearest: it has 2 Zr at 2.56 to 2.60 Å, 3 Pb at 2.98 Å and 2 O at 3.02 Å, where O had 2 Zr at 2.03 Å, 2 O at 2.97 to 3.12 Å and 2 Pb at 3.05 Å, and one O atom has moved 1.2 Å off its site.", "The defect's own relaxation in HSE06 gained 0.14 eV at +6, 0.12 eV at +5, 0.16 eV at +4, 0.08 eV at +3, 0.09 eV at +2, 0.04 eV at +1, 0.04 eV at 0, 0.06 eV at −1, 0.06 eV at −2, 0.07 eV at −3 and 0.09 eV at −4.", "The following capture's numbers are only for information, and aren't settled, since one of its two states isn't counted as stable. At a charge of +6 the defect can capture an electron from the conduction-band bottom, which frees 2.55 eV. Of that relaxation, 0.19 eV is the correction for the cell's size, mostly for the ions' polarisation beyond it. The motion and its forces are only those within the cell. By the forces that set off that motion, the phonons' mean energy is 43 meV, and so the Huang–Rhys factor is 24. That makes the band 0.50 eV wide at half its height in the cold, and 0.61 eV at 300 K. The two states' parabolas cross 0.54 eV up, which is the classical barrier to capture without light. Any error in HSE06's gap passes into these energies. This capture is at the level (+6/+5), 1.37 eV above the valence-band top and 2.55 eV below the conduction-band bottom. That isn't among the levels above, since the state at a charge of +5 misses being stable by 0.20 eV where it comes nearest.", "At a charge of +6, +5 and −4 at least one starting structure didn't settle, or moved atoms too far out for this cell, and is left out. That near the conduction-band bottom, and at so high a charge, (0/−4) may not lie in the gap at all, given the error of the correction for the cell's size. At a charge of +6 the correction for the cell's size is 0.2 eV. It takes the charge as a point, and hasn't been tested here at so high a charge, so what rests on that state is less sure than usual.", "The levels on the other sites are only for information, and are from r²SCAN's energies in the first supercell, counted from HSE06's valence-band top. On O3 it costs 0.59 eV more in mid-gap, and has (+4/+2) at 1.10 eV; (+2/0) at 1.35 eV; (0/−4) at 3.60 eV, though that isn't settled. On O3 the levels aren't settled, since at a charge of −4 a rearrangement reached the far half of the cell. Started from the same rearrangement, the perfect supercell gains nothing that matters in PBEsol, so the rearrangement is the defect's own, and reaches too far for this cell. So a lower state on another site may have been missed.", "In such a compound of Pb, HSE06's gap may be too wide as well as too narrow, and the levels' depths err with it.", "No charge more positive than +6 was calculated, though it may reach one, so a level may be missing, and the formation energy too high.", "At a charge of +6 it has moved so far that it is really an interstitial beside a vacancy.", "Only the nearest neighbours are listed, so longer bonds may be left out."], "on DD-RSH-CAM": ["Our DFT code then relaxed the perfect cell and twelve of the defect's structures in DD-RSH-CAM, on the same lattice. The perfect cell's atoms moved by up to 0.17 Å, which gained 0.35 eV, and the defect's structures were given the same moves beforehand. The valence-band top and the gap of 4.42 eV are DD-RSH-CAM's by our DFT code for the crystal's own cell, whose atoms were relaxed likewise, but on a k-mesh and with its symmetry kept. That widened the gap by 0.08 eV. DD-RSH-CAM's share of exact exchange falls from 100% at short range to 18% at long range, which is the inverse of the crystal's electronic permittivity, and is half way between at 0.4 Å. Where a band edge is made of d levels whose shell isn't full, DD-RSH-CAM's gap can be far too wide: by 1 to 3 eV in the monoxides from MnO to NiO (Liu et al., 2020, J. Phys.: Condens. Matter 32, 015502). In our tests it is 0.7 eV too wide in TiO₂, whose shell is empty, and in LiCoO₂, whose cobalt has no moment, it is 6.5 eV where HSE06 gives 4.2.", "At each structure's end our DFT code searched for a lower electronic state, with the net spin free. The atoms were held in that search, so it can miss a state that is lower only once they have moved. For the states that count it found none more than 0.03 eV lower.", "With r²SCAN, VASP also relaxed the states that are stable or nearly so in a larger supercell, of 160 atoms whose images lie 14.4 Å apart, and corrected them likewise. That changed their energies by −0.07 eV at +6, +0.11 eV at +5, +0.27 eV at +4, +0.21 eV at +3, +0.13 eV at +2, +0.02 eV at +1, −0.08 eV at 0, +0.09 eV at −2, +0.10 eV at −3 and +0.10 eV at −4. One more state was run in that cell, but at a charge of −1, a carrier that was held in the first cell didn't stay localised there by our test, which can be too strict, so its energy is less sure. DD-RSH-CAM wasn't run in that cell, and its energies at those charges are given the same changes. Any other charge takes the change of the nearest one that was repeated without a trapped carrier, or of that one's earlier structure where the larger cell chose another. Where its own hole is spread and not trapped, that state takes the change of the one without it.", "Its levels in DD-RSH-CAM aren't settled, since not every run finished soundly.", "Counting from the valence-band top, the study from r²SCAN's energies, in HSE06's gap of 3.9 eV, has (+6/0) at 1.11 eV; (0/−2) at 3.64 eV; (−2/−4) at 3.64 eV. That puts (+6/0) 2.75 eV, (0/−2) 0.22 eV and (−2/−4) 0.22 eV below HSE06's conduction-band bottom.", "These further numbers aren't settled. States at a charge of +5 and −4 aren't counted, since in the hybrid even the atoms far from the defect moved a long way. If they are counted, then by DD-RSH-CAM's own states, at +6, +5, +4, +3, +2, +1, 0, −1, −2, −3 and −4, the metastable (+1/0) lies 1.02 eV above the valence-band top, (+6/0) lies 1.53 eV above the valence-band top, (0/−4) lies 0.45 eV below the conduction-band bottom and the uncounted state at a charge of +5 misses being stable by 0.12 eV."]}, "run_times": ["HSE06 single point, with a search for lower states, in our DFT code (80 atoms): 17 s on one H100.", "HSE06 relaxation, with a search for lower states, in our DFT code (80 atoms): 17 s on one H200.", "HSE06 band edges of the host in our DFT code (40 atoms): 43 s on 16 vCPUs (AMD EPYC).", "HSE06 relaxation of the host's own cell in our DFT code (40 atoms): 519 s on 8 vCPUs (Intel Xeon).", "HSE06 band edges of the host in our DFT code (40 atoms): 272 s on 8 vCPUs (Intel Xeon).", "HSE06 relaxation, with a search for lower states, in our DFT code, 12 runs (80 atoms): 814 to 3,266 s each on 8 vCPUs (AMD EPYC, Intel Xeon).", "DD-RSH-CAM single point, with a search for lower states, in our DFT code (80 atoms): 790 s on 8 vCPUs (AMD EPYC).", "DD-RSH-CAM relaxation, with a search for lower states, in our DFT code, 14 runs (80 atoms): 965 to 17,467 s each on 8 vCPUs (AMD EPYC, Intel Xeon).", "DD-RSH-CAM band edges of the host in our DFT code (40 atoms): 105 s on 16 vCPUs (AMD EPYC).", "DD-RSH-CAM relaxation of the host's own cell in our DFT code (40 atoms): 431 s on 8 vCPUs (AMD EPYC).", "DD-RSH-CAM band edges of the host in our DFT code (40 atoms): 444 s on 8 vCPUs (Intel Xeon).", "HSE06 single point, with a search for lower states, in our DFT code (80 atoms): 453 s on 8 vCPUs (AMD EPYC).", "HSE06 single point of a reference in our DFT code, 2 runs (2 to 3 atoms): 10 to 26 s each on 8 vCPUs (AMD EPYC).", "r²SCAN single point, with a search for lower states, in our DFT code, 5 runs (80 atoms): 57 to 372 s each on 8 vCPUs (AMD EPYC, Intel Xeon).", "r²SCAN single point of a reference in our DFT code, 2 runs (2 to 3 atoms): 4 to 9 s each on 8 vCPUs (AMD EPYC).", "G₀W₀ of the host in our DFT code (40 atoms): 79 s on 16 vCPUs (AMD EPYC).", "G₀W₀ of a doped supercell in our DFT code, 4 runs (80 atoms): 98 to 128 s each on 16 vCPUs (AMD EPYC)."]}